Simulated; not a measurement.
{"formula": "Nb3Se4S2", "space_group": "P3m1", "property": "electric field gradients and quadrupole couplings", "method": {"name": "r²SCAN+rVV10", "program": "dft", "known_error": "In our tests on 74 crystals, none a known magnet or with a U, 83 quadrupole couplings lay typically 10% from the measured ones, but small ones can be far off, and in four salts with nearly degenerate d orbitals Fe's Mössbauer splittings were mostly 1.6 to 3 times too large."}, "notes": ["The gradients are for atoms at rest. Vzz is the tensor's principal value of largest size. A coupling is the size of eQVzz/h, for the isotope's tabulated quadrupole moment Q (Stone, IAEA, INDC(NDS)-0833, 2021). A site's number counts its element's sites in the structure's order.", "The gradients are those of the magnetic state, whose order, uneven filling of the orbitals or slight distortion can give a site a gradient or an asymmetry that the structure's symmetry forbids. Where it makes a site's atoms differ, the largest is given. An NQR line leaves out the hyperfine field of that order, which would split it.", "The remaining notes are on the crystal's structure and ground state.", "r²SCAN+rVV10 can give a metal moments that are too large, or that the real one lacks, and can choose the wrong order."], "caution": "The crystal's structure or ground state is in some doubt; see the notes after the results.", "structure": {"cell": {"a": 3.426, "c": 19.647}, "sites": [["Nb", "1a", 0, 0, 0], ["Nb", "1a", 0, 0, 0.3461], ["Nb", "1b", "1/3", "2/3", 0.6673], ["Se", "1a", 0, 0, 0.5817], ["Se", "1a", 0, 0, 0.753], ["Se", "1b", "1/3", "2/3", 0.0856], ["Se", "1b", "1/3", "2/3", 0.9142], ["S", "1b", "1/3", "2/3", 0.2682], ["S", "1b", "1/3", "2/3", 0.4241]], "relaxed_in": "r²SCAN+rVV10", "starting_structure": "a calculated one from the Alexandria database"}, "values": {"sites": {"Nb1": {"Vzz_1e21_V_per_m2": -7.87, "asymmetry": 0.0, "Vzz_axis": "along c", "isotope": "93Nb", "quadrupole_coupling_size_MHz": 60.9, "highest_NQR_line_MHz": 10.2}, "Nb2": {"Vzz_1e21_V_per_m2": -7.16, "asymmetry": 0.0, "Vzz_axis": "along c", "isotope": "93Nb", "quadrupole_coupling_size_MHz": 55.4, "highest_NQR_line_MHz": 9.23}, "Nb3": {"Vzz_1e21_V_per_m2": -7.93, "asymmetry": 0.0, "Vzz_axis": "along c", "isotope": "93Nb", "quadrupole_coupling_size_MHz": 61.4, "highest_NQR_line_MHz": 10.2}, "Se1": {"Vzz_1e21_V_per_m2": -5.69, "asymmetry": 0.0}, "Se2": {"Vzz_1e21_V_per_m2": -5.51, "asymmetry": 0.0}, "Se3": {"Vzz_1e21_V_per_m2": -5.8, "asymmetry": 0.0}, "Se4": {"Vzz_1e21_V_per_m2": -5.58, "asymmetry": 0.0}, "S1": {"Vzz_1e21_V_per_m2": -4.16, "asymmetry": 0.0, "isotope": "33S", "quadrupole_coupling_size_MHz": 6.98, "highest_NQR_line_MHz": 3.49}, "S2": {"Vzz_1e21_V_per_m2": -4.15, "asymmetry": 0.0, "isotope": "33S", "quadrupole_coupling_size_MHz": 6.96, "highest_NQR_line_MHz": 3.48}}}, "ground_state": {"method": "r²SCAN+rVV10", "program": "dft", "energy_above_hull_meV_per_atom": 26, "magnetic_order": "ferromagnetic", "kind_of_order_is_decided_in_this_method": false}, "notes_on_the_results": {"notes": ["By Löwdin's projections, Nb1's d orbitals hold 4.08 electrons, and dxy + dx²−y² − (dxz + dyz)/2 − dz² is −0.01, with z along the axis of Vzz; Nb2's d orbitals hold 3.95 electrons, and dxy + dx²−y² − (dxz + dyz)/2 − dz² is +0.03, with z along the axis of Vzz; Nb3's d orbitals hold 4.08 electrons, and dxy + dx²−y² − (dxz + dyz)/2 − dz² is −0.01, with z along the axis of Vzz. These counts move charge from anions to cations, so they compare only between sites with like neighbours, and to about 0.03 electron. A positive imbalance makes Vzz more positive, but uneven p orbitals, which aren't counted, often outweigh it.", "At Se1, Se2, Se3, Se4, S1 and S2, a coarser mesh of k-points may change the gradient by up to a quarter, or by 0.04 × 10²¹ V/m² where it is small.", "The remaining notes are on the crystal's structure and ground state.", "The magnetic order is undecided, since the lowest states are too close to rank with confidence."]}, "run_times": {"this_property": ["r²SCAN+rVV10 single point with electric field gradients, 2 runs (9 atoms, spin-polarised): 82 s (1,444 k-points) and 2.0 min (2,304 k-points) on 16 vCPUs (AMD EPYC).", "r²SCAN+rVV10 single point (9 atoms, 450 k-points, spin-polarised): 52 s on 16 vCPUs (AMD EPYC).", "Together these used 67 vCPU-minutes."]}}